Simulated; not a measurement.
{"formula": "MnAlGeO5", "space_group": "Pnnm", "property": "relaxed structure and formation energy", "method": {"name": "r²SCAN+U (U = 1.7 eV on Mn)", "program": "dft", "known_error": "On oxides and halides with a U in our tests, it missed measured formation enthalpies by 0.03 eV per atom and volumes by 1% on average. Its competing phases and elements may have used one too. Put on one zero, their energies agreed within 0.13 meV per atom in nine of ten, but about one magnetic run in fifty ended in another state."}, "notes": ["A learned potential took the relaxation's first steps, and DFT finished it. No distortion of lower symmetry was looked for, except any that an order of spins or orbitals brings, so the crystal may be unstable against one.", "The hull is built from a list of measured and predicted phases of these elements, in the same method. Most of those were relaxed by a learned potential and then loosely by DFT, which in a few left the potential's cell as it was.", "The energies of the metals with a U, and of O₂, F₂ and Cl₂, each have a shift that is fitted to measured formation enthalpies.", "A label such as O1 counts that element's sites, in the structure's order.", "Our list of phases has no other structure of this formula, so none was compared.", "In our tests on oxides, the gap in r²SCAN with a U missed measured ones by 0.5 eV on average, and was about as often too wide as too narrow.", "r²SCAN+U can choose the wrong magnetic order, or give one to a crystal that really has none."], "caution": "Some of these results are doubtful; see the notes after them.", "values": {"formation_energy_eV_per_atom": -2.422, "energy_above_hull_meV_per_atom": 0, "band_gap_eV": 2.17, "gap_is_direct": false, "least_direct_gap_eV": 2.34, "density_g_per_cm3": 4.0, "volume_Å3_per_atom": 12.17, "magnetic_order": "antiferromagnetic", "kind_of_order_is_decided_in_this_method": true, "net_moment_μB_per_formula_unit": 0.0, "dimensions_of_bonding": 3, "is_polar": false, "nearest_neighbours_Å": {"Ge–O": 1.73, "Al–O": 1.79, "Mn–O": 1.9}, "neighbours": {"Mn": "6 O (2 at 1.90, 2 at 1.93 and 2 at 2.32 Å) [MnO₆ octahedron, uneven bonds, angles 81 to 97°]", "Al": "5 O at 1.79 to 1.93 Å [distorted AlO₅ trigonal bipyramid]", "Ge": "4 O (2 at 1.73, 1 at 1.75 and 1 at 1.77 Å) [GeO₄ tetrahedron, angles 103 to 113°]", "O1": "2 Mn at 1.90 Å and 1 Al at 1.90 Å", "O2": "1 Ge at 1.75 Å and 2 Al at 1.84 and 1.93 Å", "O3": "1 Ge at 1.77 Å and 2 Mn at 1.93 Å", "O4": "1 Ge at 1.73 Å, 1 Al at 1.79 Å (Ge–O–Al 131°) and 1 Mn at 2.32 Å"}, "shortest_distances_of_other_pairs_Å": {"Mn–Mn": 2.8, "Al–Al": 3.0, "Al–Ge": 3.18, "Mn–Ge": 3.24, "Mn–Al": 3.46}, "lowest_mixture_of_other_formulas": [{"formula": "Al2GeO5", "space_group": "P-1", "share_of_atoms": 0.5, "formation_energy_eV_per_atom": -2.854, "structure_is_by_analogy": true}, {"formula": "Mn2O3", "space_group": "Pbca", "share_of_atoms": 0.312, "formation_energy_eV_per_atom": -2.018, "structure_is_from": "the Materials Project"}, {"formula": "GeO2", "space_group": "P4_2/mnm", "share_of_atoms": 0.188, "formation_energy_eV_per_atom": -1.917, "structure_is_from": "the Materials Project"}], "energy_above_that_mixture_meV_per_atom": -5}, "structure": {"cell": {"a": 8.201, "b": 8.265, "c": 5.746}, "sites": [["Mn", "4e", 0, 0, 0.2439], ["Al", "4g", 0.1207, 0.364, 0], ["Ge", "4g", 0.2501, 0.7478, 0], ["O", "4g", 0.0654, 0.1408, 0], ["O", "4g", 0.0998, 0.5968, 0], ["O", "4g", 0.4345, 0.6371, 0], ["O", "8h", 0.2484, 0.8656, 0.2498]], "relaxed_in": "r²SCAN+U (U = 1.7 eV on Mn)", "before_relaxation": {"source": "a guess, made by putting other elements into another crystal's structure, and relaxing or resizing it with learned potentials", "space_group": "Pnnm", "cell": {"a": 8.187, "b": 8.26, "c": 5.743}, "sites": [["Mn", "4e", 0, 0, 0.2446], ["Al", "4g", 0.1212, 0.3651, 0], ["Ge", "4g", 0.2495, 0.7486, 0], ["O", "4g", 0.0637, 0.1412, 0], ["O", "4g", 0.0993, 0.5969, 0], ["O", "4g", 0.4344, 0.6371, 0], ["O", "8h", 0.2476, 0.8658, 0.2508]]}}, "notes_on_the_results": {"notes": ["Through its 6 O, Mn shares edges with 2 Mn, and corners with 4 Al and 4 Ge. Through its 5 O, Al shares an edge with 1 Al, and corners with 4 Mn and 4 Ge. Through its 4 O, Ge shares corners with 4 Mn and 4 Al.", "The formation energy is relative to Mn's fitted energy, fcc Al, diamond Ge and O₂'s fitted energy.", "The relaxed crystal is itself among the listed phases, one built by analogy with a form of MnAlSiO₅.", "Occupations of the d shells' natural orbitals, out of 1 for each spin, with U = 1.7 eV on Mn: Mn, majority 1.00 × 2, 0.99, 0.98, 0.44 and minority 0.25, 0.13, 0.08 × 2, 0.07.", "The electrons with a U may settle in several states, and this is the lowest that a search found in this cell.", "The band gap is indirect, from Γ to the zone-boundary point k = (0.5, 0.5, 0.5). The least direct gap lies at the zone-boundary point k = (0.5, 0.5, 0.5). Here k is in the reciprocal axes of the conventional cell."]}, "run_times": {"relaxation_and_ground_state": ["The learned potential PET-OMat, first guess at the structure, which DFT may not use (32 atoms): 9 s on 4 vCPUs (Intel Xeon).", "r²SCAN+U single point, 8 runs (32 atoms, spin-polarised): from 24 s (16 k-points, light settings) to 37 s (24 k-points, light settings) on 4 vCPUs (AMD EPYC), summing to 4.0 min.", "r²SCAN+U single point, 8 runs (spin-polarised): from 11 s (32 atoms, 24 k-points, light settings) to 42 s (32 atoms, 120 k-points) on 16 vCPUs (AMD EPYC), summing to 3.0 min.", "r²SCAN+U search for the lowest filling of the orbitals, 2 runs (32 atoms, 8 k-points, spin-polarised, light settings): 30 to 51 s each on 4 vCPUs (AMD EPYC).", "r²SCAN+U relaxation, 2 runs (32 atoms, 24 k-points, spin-polarised): 26 s (6 steps) and 29 s (5 steps) on 16 vCPUs (AMD EPYC).", "r²SCAN+U single point with band energies, 3 runs (32 atoms, 120 k-points, spin-polarised): from 40 s (bands at 6 k-points) to 53 s (bands at 36 k-points) on 16 vCPUs (AMD EPYC), summing to 2.3 min.", "Together these used 2.0 vCPU-hours."]}}